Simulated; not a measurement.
{"formula": "Sc8Te3", "space_group": "C2/m", "property": "magnetic ground state among collinear orders", "method": {"name": "r²SCAN", "program": "dft", "known_error": "On metals with no moment on V to Ni or in an f shell in our tests, it told rightly whether a magnet has a net moment or is an antiferromagnet in 4 of 7, gave moments to 7 of 18 that have no magnetic order, and made weak magnets' moments several times too large. Its competing phases and elements may have used one too. Put on one zero, their energies agreed within 0.13 meV per atom in nine of ten, but about one magnetic run in fifty ended in another state."}, "notes": ["The moments are spins alone, and a site's is that within a sphere whose radius is about 0.4 of its atom's shortest bond.", "A label such as Sc2 counts that element's sites, in the structure's order.", "The values with spin–orbit coupling rest on a further run, with no atom moved and the spins started along c. All the others leave it out."], "caution": "Some of these results are doubtful; see the notes after them.", "structure": {"cell": {"a": 29.044, "b": 3.86, "c": 22.417, "beta": 122.62}, "sites": [["Sc", "4i", 0.0073, 0, 0.4124], ["Sc", "4i", 0.0116, 0, 0.932], ["Sc", "4i", 0.0619, 0, 0.7846], ["Sc", "4i", 0.1509, 0, 0.69], ["Sc", "4i", 0.1676, 0, 0.348], ["Sc", "4i", 0.2017, 0, 0.9709], ["Sc", "4i", 0.2392, 0, 0.5424], ["Sc", "4i", 0.2773, 0, 0.8972], ["Sc", "4i", 0.288, 0, 0.3668], ["Sc", "4i", 0.3023, 0, 0.7453], ["Sc", "4i", 0.3282, 0, 0.1545], ["Sc", "4i", 0.3664, 0, 0.5627], ["Sc", "4i", 0.4077, 0, 0.0888], ["Sc", "4i", 0.426, 0, 0.9312], ["Sc", "4i", 0.4373, 0, 0.4466], ["Sc", "4i", 0.4602, 0, 0.785], ["Te", "4i", 0.0562, 0, 0.3267], ["Te", "4i", 0.1048, 0, 0.1868], ["Te", "4i", 0.1303, 0, 0.5377], ["Te", "4i", 0.1308, 0, 0.0301], ["Te", "4i", 0.2595, 0, 0.2207], ["Te", "4i", 0.4251, 0, 0.3069]], "relaxed_in": "r²SCAN", "starting_structure": "a calculated one from the Materials Project"}, "values": {"magnetic_order": "ferrimagnetic", "kind_of_order_is_decided_in_this_method": false, "net_moment_μB_per_formula_unit": 0.17, "magnetisation_T": 0.008, "site_moments_μB": {"Sc2": 0.14, "Sc8": -0.06, "Sc10": -0.06, "Sc11": -0.09, "Sc12": 0.03, "Sc14": 0.04, "Sc16": 0.13}, "spin_polarisation_at_fermi_level_percent": -6, "with_spin_orbit": {"net_spin_moment_μB_per_formula_unit": 0.16}, "without_it_on_the_same_k_points": {"net_spin_moment_μB_per_formula_unit": 0.16}, "list_of_orders": [{"order": "weak moments", "energy_meV_per_magnetic_atom": -0.2}, {"order": "parallel spins on Sc16 with Sc2 and Sc11 opposed", "energy_meV_per_magnetic_atom": 0.4}, {"order": "parallel spins on Sc14 and Sc16 with Sc11 opposed", "energy_meV_per_magnetic_atom": 0.8}, {"order": "no moments", "energy_meV_per_magnetic_atom": 10.6}]}, "ground_state": {"method": "r²SCAN", "program": "dft", "energy_above_hull_meV_per_atom": 0}, "notes_on_the_results": {"notes": ["By their coarse meshes of k-points, the list's energies can be several meV off.", "The polarisation is averaged over about 0.1 eV, and is negative since it favours the minority spin.", "The magnetic order is undecided, since the lowest states are too close to rank with confidence. One of them has a net moment of 0.5 μB per formula unit, and the values are for another. Spins are parallel out to 5.18 Å, and opposed in all of the Sc11–Sc16 pairs at 5.53 Å and in none of the Sc11–Sc11 pairs at 6.20 Å. DFT often gives a metal weak moments that the real one lacks, so this one's may not be real.", "This is the lowest state found from 12 collinear starts. The list's distances and energies, per magnetic atom, are from rougher runs with fewer k-points, on the structure relaxed from parallel spins. With the two compared states relaxed and with the full k-points, the best other state whose large spins aren't parallel lies 7.9 meV per magnetic atom higher. The atoms that count as magnetic here are 19% of the Sc."]}}